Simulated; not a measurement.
{"formula": "Sc2RuPt", "space_group": "P4/mmm", "property": "orbital make-up of the electronic states", "method": {"name": "r²SCAN, with Löwdin's projections of the states", "program": "our DFT code", "known_error": "In our tests on 61 crystals, our DFT code and VASP agreed within 0.05 eV on a centre and 1 point on a share nine times in ten, but another choice of orbitals often changes a share by 10 to 60% of itself, and typically moves a centre by 0.1 eV, or by 0.3 for an early metal's d and 0.7 for a metal's p."}, "notes": ["Our DFT code projects the states on free atoms' orbitals, made orthogonal by Löwdin's method, and our own script averages over energy, so counts and shares are approximate.", "A shell's centre is the mean energy of the middle 80% of its filled states, over all its element's atoms, and its marks are the means around their 10% and 90% points. Its count includes its share of the bonds, so a formally empty shell has one too.", "Energies are from the Fermi level, and states are counted down to −12 eV, or −17 for Sc 3d. A shell may have gaps between its marks, so its centre is a mean and needn't be a level. Weight in a distant band can pull a mark far out, and the centre too.", "Densities of states are of both spins, and are converged to about 5%, except beside narrow peaks and in dips. Those at the Fermi level are averaged over about 0.1 eV, so beside a steep edge they take in its tail.", "The rest of the states lies in shells that aren't named, such as most elements' outer s, or in no orbital, as between the atoms. Most metals' empty p shells aren't projected on, so their neighbours' counts and shares take in part of that weight.", "The d shell of Sc is wide enough to take in part of the neighbours' states, so its weight in the filled states and at the Fermi level can be too high.", "These states are calculated without spin–orbit coupling, which would split Pt 5d."], "structure": {"cell": {"a": 3.262, "c": 6.342}, "sites": [["Sc", "2g", 0, 0, 0.2413], ["Ru", "1c", 0.5, 0.5, 0], ["Pt", "1d", 0.5, 0.5, 0.5]], "relaxed_in": "r²SCAN", "starting_structure": "a calculated one from the Alexandria database"}, "values": {"filled_shells": {"Sc 3d": {"electrons_per_atom": 1.8, "centre_eV": -2.46, "lower_mark_eV": -4.6, "upper_mark_eV": -0.6}, "Ru 4d": {"electrons_per_atom": 7.5, "centre_eV": -2.04, "lower_mark_eV": -3.5, "upper_mark_eV": -1.1}, "Pt 5d": {"electrons_per_atom": 9.0, "centre_eV": -3.78, "lower_mark_eV": -4.8, "upper_mark_eV": -2.1}}, "states_at_the_fermi_level_per_eV_per_atom": 0.27, "mean_states_per_eV_per_atom_in_ranges_from_the_fermi_level": {"−1.5 to 0 eV": 0.7, "−0.3 to 0 eV": 0.22, "0 to 0.3 eV": 0.27, "0 to 1.5 eV": 0.53}, "shares_at_the_fermi_level_percent": {"Sc 3d": 45, "Pt 5d": 10, "Ru 4d": 9, "the rest": 36}, "states_at_the_fermi_level_per_eV_per_atom_of_its_element": {"Sc 3d": 0.25, "Ru 4d": 0.1, "Pt 5d": 0.11}}, "ground_state": {"method": "r²SCAN", "program": "our DFT code", "energy_above_hull_meV_per_atom": 0, "magnetic_order": "none"}, "notes_on_the_results": {"notes": ["Within 1.5 eV of the Fermi level the density of states, per eV and atom and averaged over about 0.1 eV, is highest (1.34) at the lower end of that range. Within 1.5 eV of the Fermi level it is lowest (0.21) at −0.15 eV."]}, "run_times": {"this_property": ["Our DFT code, r²SCAN single point with density of states (4 atoms, 726 k-points, 4,400-point k-mesh for the density of states): 20 s on 4 vCPUs (AMD EPYC)."]}}